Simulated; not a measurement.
{"formula": "C13H17NO4", "space_group": "P-1", "property": "spin–orbit splittings at the band edges", "method": {"name": "r²SCAN with spin–orbit coupling", "program": "dft", "known_error": "In our tests on 11 semiconductors with no atom heavier than tellurium, r²SCAN's split-off energies were typically 5% under the measured ones (in Carrier and Wei, arXiv:cond-mat/0403409), while its gaps are usually too narrow, and its spin splittings have had only one test against measurement (Sakano et al., arXiv:1205.3005)."}, "notes": ["The bands, and so the gap, were made self-consistent with spin–orbit coupling, with no atom moved.", "The crystal has an inversion, which with time reversal keeps every level twofold, so no band's spins are split.", "Coordinates of k are in the reciprocal axes of the conventional cell.", "The remaining notes are on the crystal's structure and ground state.", "In a crystal of molecules, the gap in r²SCAN+rVV10 was typically 35 to 45% narrower than by G₀W₀ in our tests."], "values": {"r²SCAN_gap_without_the_coupling_eV": 4.52, "r²SCAN_gap_with_the_coupling_eV": 4.52, "valence_top_at": "Γ", "conduction_bottom_at": "zone-boundary point k = (0.5, −0.5, 0)", "valence_spin_splitting_meV": 0, "valence_spin_splitting_coefficient_α_eV_Å": 0, "conduction_spin_splitting_meV": 0, "conduction_spin_splitting_coefficient_α_eV_Å": 0}, "structure": {"cell": {"a": 7.91, "b": 8.182, "c": 9.873, "alpha": 103.99, "beta": 96.71, "gamma": 96.07}, "sites": [["C", "2i", 0.0086, 0.0609, 0.2938], ["C", "2i", 0.0482, 0.7329, 0.4876], ["C", "2i", 0.0946, 0.8108, 0.6315], ["C", "2i", 0.1454, 0.6177, 0.4169], ["C", "2i", 0.1562, 0.1409, 0.2315], ["C", "2i", 0.1966, 0.3229, 0.0751], ["C", "2i", 0.2199, 0.4776, 0.9048], ["C", "2i", 0.2389, 0.7687, 0.7038], ["C", "2i", 0.2637, 0.0023, 0.1754], ["C", "2i", 0.2888, 0.5764, 0.4903], ["C", "2i", 0.335, 0.6511, 0.634], ["C", "2i", 0.4134, 0.1686, 0.6302], ["C", "2i", 0.4706, 0.8348, 0.2387], ["H", "2i", 0.0236, 0.8398, 0.9401], ["H", "2i", 0.0665, -0.0054, 0.3672], ["H", "2i", 0.0648, 0.236, 0.5691], ["H", "2i", 0.0742, 0.0352, 0.7916], ["H", "2i", 0.1101, 0.5595, 0.3047], ["H", "2i", 0.1575, 0.4667, 0.7984], ["H", "2i", 0.2382, 0.2389, 0.3153], ["H", "2i", 0.2161, 0.6045, 0.9709], ["H", "2i", 0.2777, 0.829, 0.8154], ["H", "2i", 0.353, 0.4545, 0.9045], ["H", "2i", 0.3656, 0.4882, 0.4343], ["H", "2i", 0.318, 0.055, 0.5942], ["H", "2i", 0.3481, 0.2811, 0.653], ["H", "2i", 0.3801, 0.7179, 0.1981], ["H", "2i", 0.4466, 0.621, 0.6931], ["H", "2i", 0.4592, 0.1442, 0.846], ["H", "2i", 0.4875, 0.1771, 0.5453], ["O", "2i", 0.1217, 0.3517, 0.9548], ["O", "2i", 0.2464, 0.9218, 0.0525], ["O", "2i", 0.3409, 0.3875, 0.1343], ["O", "2i", 0.3721, 0.9758, 0.2776], ["N", "2i", 0.09, 0.2152, 0.1219]], "relaxed_in": "r²SCAN+rVV10", "starting_structure": "a measured one from the Crystallography Open Database"}, "ground_state": {"method": "r²SCAN+rVV10", "program": "dft", "energy_above_hull_meV_per_atom": 157, "magnetic_order": "none"}, "notes_on_the_results": {"notes": ["Without the coupling, neither edge is a threefold level that lies clear of the other bands, so no split-off energy is given.", "The remaining notes are on the crystal's structure and ground state.", "Its volume ends 8% smaller and its cell's b ends 7% shorter than in the measured structure from which it began. The calculation leaves out thermal and zero-point expansion."]}, "run_times": {"this_property": ["r²SCAN single point, 2 runs (70 atoms): 9 s (18 k-points) and 18 s (75 k-points) on 16 vCPUs (AMD EPYC).", "r²SCAN single point with band energies, 2 runs (70 atoms, 18 k-points): 13 s (bands at 22 k-points) and 26 s (bands at 79 k-points) on 16 vCPUs (Intel Xeon).", "r²SCAN+SOC single point with band energies (70 atoms, 18 k-points, with a search for the band edges over many further k-points): 27 s on 16 vCPUs (Intel Xeon).", "Together these used 25 vCPU-minutes."]}}